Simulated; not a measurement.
{"material": "amorphous SiO₂/largely crystalline HfO₂ with an oxide layer of 50% Bi and 50% Zr", "family": "dipole layers between amorphous silica and largely crystalline hafnia", "design": {"dopant": "Bi", "codopant": "Zr", "share": 50}, "added_cations_1e14_per_cm2": {"Bi": 3.63, "Zr": 3.63}, "method": "Learned potentials made this structure. NEP89 quenched the two films, and PET-MAD relaxed them, and then, with every mass set to 25 u, melted the middle of the stack at 5000 K, held it at 3200 K for 4.5 ps, cooled it to 1400 K in 9 ps and then to 100 K, and relaxed it. r²SCAN at 500 eV (PAW, Γ point, dipole correction) then relaxed it for up to 12 steps, towards 0.12 eV/Å. Atoms tagged 0 stayed where the potentials put them, and those tagged 2 moved as one body. The undoped stacks' and crystalline oxides' values were calculated beforehand in the DFT code, with the same PAW files. A threshold shift is the vacuum step of a blank, which is the same stack with a layer of HfO₂, less this stack's.", "check_against_measurements": "This method missed its check: for six elements, differences between mean shifts were 0.32 V off, where 0.25 was allowed and predicting no change gives 0.44. That supports a large change's direction, and not its size. The other quantities are unchecked. No measured shift was compared for Bi. No measured shift was compared for Zr.", "limits": "There is no silicon channel, gate metal or fixed charge, and the layer was put at the interface by hand. The potentials have no explicit long-range electrostatics. PET-MAD's energies favour large dipoles more than r²SCAN's do, so it probably exaggerates differences between layers. The slab's free faces can set its gap. The melt's height is fixed by an assumed volume for each oxide, which the added thickness mostly repeats.", "note": "This is one small glass. Its step scatters from glass to glass by 0.6 to 1.2 V, depending on the layer, so only the mean of many is a prediction. A state's shares are as the DFT code divides it among the atoms, and another division would give other shares.", "zero_of_the_shifts": "The blank only adds HfO₂ to HfO₂, which should shift nothing, yet its vacuum step lies 0.26 ± 0.05 V from that of the stack with no layer, for an unknown cause. So the zero of these shifts is unsure by about that much, and those from the blank were mostly more negative than the measured ones.", "threshold_shift_of_all_cells_V": {"mean": -0.333, "standard_error": 0.068, "cells": 127, "mean_from_the_stack_with_no_layer": -0.069}, "r2SCAN": {"vacuum_step_hafnia_less_silica_eV": -2.146, "slab_gap_eV": 2.598, "highest_filled_state_shares": {"O": 0.8, "Si": 0.01, "Hf": 0.01, "Zr": 0.01, "Bi": 0.16}, "lowest_empty_state_shares": {"O": 0.38, "Si": 0.0, "Hf": 0.03, "Zr": 0.02, "Bi": 0.56}, "threshold_shift_V": 0.202, "largest_force_left_eV_per_angstrom": 0.062, "dopants": {"Bi": {"effective_coordination_number": 3.69, "oxygen_bond_angstrom": 2.202, "share_of_its_oxygens_on_Si": 0.21, "share_of_its_oxygens_on_Hf": 0.57}, "Zr": {"effective_coordination_number": 5.08, "oxygen_bond_angstrom": 2.069, "share_of_its_oxygens_on_Si": 0.33, "share_of_its_oxygens_on_Hf": 0.44}}, "Si_O_Si_bridges": 44, "oxygens_on_one_Si": 8, "O_O_bonds": 0}, "structure_from_the_learned_potentials": {"cell_angstrom": [10.5, 10.5, 30.0], "elements": "O O O O O Si Si O Si Si Si Si O O O O O O Si O O O Si O Si Si O Si Si O O O O O O Si O O O O Si O O O O Si Si Si O O O Si Si Si O O O O O O O Si O O O Si O O Si Si O O Hf Hf O Hf Hf O Hf O O O O O Hf O O O O Hf O O Hf Hf Hf Hf Hf O Hf O O Hf Hf O O O O O O O O Hf O O Hf O Hf O O O O O Hf O O Hf O O O O O Hf O O O O Hf O Hf O O O Hf O Zr O O O O Bi O O O O Zr Bi Zr O O Bi O Bi O O Zr O", "tags": "1110001010101101001111000100110001011100111010110101001111011100011100002121211222111211111221211111222121112222222222212111111221222111211212221111111111111111111111", "positions_angstrom": [[8.054, 8.383, 13.034], [1.706, 7.824, 10.344], [8.142, 5.658, 13.409], [3.056, 2.138, 5.539], [9.836, 2.84, 7.831], [6.588, 8.017, 8.788], [8.446, 4.41, 14.458], [6.633, 6.939, 7.584], [3.095, 8.2, 9.676], [5.746, 5.693, 7.096], [5.408, 3.673, 11.491], [9.728, 3.36, 6.277], [9.021, 9.751, 10.865], [0.441, 1.801, 14.969], [7.892, 8.933, 8.634], [10.132, 9.929, 13.278], [4.562, 0.267, 6.706], [6.863, 2.815, 7.771], [5.433, 6.88, 11.252], [1.25, 1.71, 12.459], [9.167, 2.054, 11.378], [6.609, 7.33, 10.23], [1.737, 2.535, 6.372], [1.404, 1.349, 7.448], [3.181, 6.99, 6.952], [0.434, 6.988, 9.753], [0.522, 5.616, 8.78], [4.098, 9.515, 7.572], [7.292, 7.066, 13.585], [2.921, 1.272, 14.706], [2.936, 9.624, 8.724], [5.341, 8.984, 8.462], [10.031, 4.957, 6.402], [6.828, 6.89, 15.162], [1.696, 6.51, 6.55], [8.755, 9.751, 12.488], [4.197, 7.874, 10.848], [2.36, 5.451, 12.109], [3.284, 7.019, 8.586], [5.412, 4.876, 8.457], [1.713, 2.085, 13.985], [0.669, 1.862, 9.893], [5.356, 5.261, 11.163], [1.871, 3.975, 7.141], [4.136, 3.446, 12.457], [6.883, 3.196, 6.177], [0.706, 5.497, 12.21], [0.258, 2.422, 11.365], [3.531, 8.483, 6.45], [0.285, 3.994, 11.721], [0.426, 2.668, 5.416], [3.172, 4.552, 13.201], [5.512, 3.273, 8.572], [0.095, 1.511, 8.404], [10.189, 8.222, 9.008], [8.705, 2.972, 13.744], [10.367, 6.415, 11.148], [0.423, 6.066, 13.682], [6.562, 4.777, 6.047], [1.595, 8.176, 15.262], [5.247, 0.584, 17.051], [9.215, 9.506, 9.262], [9.449, 0.382, 8.306], [4.343, 6.039, 6.371], [8.344, 2.953, 5.569], [8.042, 2.144, 12.521], [5.355, 2.849, 10.1], [2.085, 3.672, 14.036], [0.892, 5.282, 7.242], [4.426, 1.811, 6.33], [4.299, 2.592, 7.753], [5.72, 2.302, 5.481], [7.315, 1.79, 24.154], [0.311, 2.814, 20.456], [2.062, 0.647, 24.573], [0.17, 8.136, 20.478], [3.815, 1.797, 24.153], [5.616, 9.491, 20.86], [9.03, 0.294, 19.078], [2.059, 5.9, 24.581], [0.312, 3.05, 22.574], [9.062, 8.34, 24.522], [8.952, 6.976, 20.655], [2.026, 1.57, 20.714], [3.76, 2.812, 20.444], [5.567, 0.647, 24.576], [3.44, 6.584, 19.378], [5.634, 6.947, 20.657], [5.519, 1.698, 20.591], [7.295, 2.868, 20.421], [9.048, 1.701, 20.582], [0.31, 5.576, 22.766], [3.81, 7.05, 24.151], [1.997, 0.119, 19.19], [9.063, 9.708, 23.044], [5.519, 5.503, 19.211], [7.299, 8.161, 20.395], [5.545, 4.196, 20.929], [9.068, 5.553, 19.225], [9.39, 6.37, 17.399], [9.06, 5.898, 24.584], [0.312, 1.793, 24.154], [5.564, 9.712, 23.048], [7.342, 9.43, 18.778], [5.562, 5.903, 24.58], [2.053, 9.175, 20.831], [7.274, 6.859, 18.735], [2.037, 4.158, 20.789], [7.315, 0.325, 22.756], [5.562, 3.089, 24.528], [9.063, 3.085, 24.536], [2.062, 9.714, 23.044], [2.059, 8.342, 24.517], [0.311, 8.302, 22.564], [7.313, 7.048, 24.153], [0.311, 0.329, 22.758], [9.062, 4.458, 23.061], [7.322, 3.048, 22.575], [5.558, 8.343, 24.523], [2.275, 10.311, 17.133], [3.813, 8.302, 22.564], [0.13, 4.138, 18.84], [2.069, 5.139, 18.742], [0.724, 6.467, 19.634], [3.671, 1.428, 18.833], [5.548, 0.312, 19.093], [1.855, 6.253, 17.024], [7.317, 8.297, 22.566], [3.811, 5.575, 22.768], [3.888, 9.373, 18.957], [3.816, 0.328, 22.76], [5.562, 4.463, 23.058], [2.064, 3.088, 24.528], [0.222, 9.398, 18.922], [9.098, 4.199, 20.935], [7.322, 4.343, 19.014], [0.31, 7.05, 24.15], [9.421, 8.047, 15.612], [3.953, 8.126, 20.494], [9.061, 0.642, 24.574], [8.996, 9.499, 20.868], [7.314, 5.574, 22.767], [2.059, 4.461, 23.057], [3.814, 3.05, 22.571], [5.366, 4.973, 15.656], [1.996, 3.147, 17.196], [0.355, 1.432, 18.824], [9.041, 0.565, 16.996], [3.919, 4.139, 18.915], [3.076, 8.232, 16.718], [4.036, 5.433, 14.234], [9.734, 4.643, 15.426], [7.162, 4.17, 15.389], [7.074, 9.374, 15.992], [3.479, 1.774, 16.623], [0.151, 9.906, 15.322], [0.244, 6.494, 15.647], [5.22, 6.06, 17.274], [5.89, 7.13, 12.772], [10.412, 2.786, 16.84], [6.718, 3.021, 12.193], [7.102, 0.902, 16.003], [4.723, 3.2, 16.161], [7.754, 0.558, 12.877], [7.742, 7.723, 16.801], [7.269, 1.493, 18.809]]}, "structure_after_r2SCAN": {"cell_angstrom": [10.5, 10.5, 30.0], "elements": "O O O O O Si Si O Si Si Si Si O O O O O O Si O O O Si O Si Si O Si Si O O O O O O Si O O O O Si O O O O Si Si Si O O O Si Si Si O O O O O O O Si O O O Si O O Si Si O O Hf Hf O Hf Hf O Hf O O O O O Hf O O O O Hf O O Hf Hf Hf Hf Hf O Hf O O Hf Hf O O O O O O O O Hf O O Hf O Hf O O O O O Hf O O Hf O O O O O Hf O O O O Hf O Hf O O O Hf O Zr O O O O Bi O O O O Zr Bi Zr O O Bi O Bi O O Zr O", "tags": "1110001010101101001111000100110001011100111010110101001111011100011100002121211222111211111221211111222121112222222222212111111221222111211212221111111111111111111111", "positions_angstrom": [[8.01, 8.291, 12.92], [1.644, 7.817, 10.325], [7.909, 5.541, 13.193], [3.056, 2.138, 5.539], [9.836, 2.84, 7.831], [6.588, 8.017, 8.788], [8.149, 4.336, 14.306], [6.633, 6.939, 7.584], [3.029, 8.206, 9.655], [5.746, 5.693, 7.096], [5.217, 3.654, 11.475], [9.728, 3.36, 6.277], [9.077, 9.715, 10.84], [0.232, 1.951, 15.079], [7.892, 8.933, 8.634], [9.909, 10.022, 13.359], [4.562, 0.267, 6.706], [6.863, 2.815, 7.771], [5.322, 6.87, 11.184], [0.946, 1.788, 12.51], [8.931, 2.109, 11.284], [6.543, 7.281, 10.203], [1.737, 2.535, 6.372], [1.404, 1.349, 7.448], [3.181, 6.99, 6.952], [0.378, 7.0, 9.71], [0.522, 5.616, 8.78], [4.098, 9.515, 7.572], [7.168, 7.002, 13.419], [2.681, 1.422, 14.734], [2.936, 9.624, 8.724], [5.341, 8.984, 8.462], [10.031, 4.957, 6.402], [6.659, 6.764, 14.963], [1.696, 6.51, 6.55], [8.652, 9.716, 12.422], [4.121, 7.898, 10.823], [2.094, 5.509, 12.062], [3.284, 7.019, 8.586], [5.412, 4.876, 8.457], [1.444, 2.189, 14.009], [0.562, 1.918, 9.923], [5.223, 5.248, 11.166], [1.871, 3.975, 7.141], [3.852, 3.451, 12.319], [6.883, 3.196, 6.177], [0.447, 5.583, 12.194], [0.024, 2.495, 11.353], [3.531, 8.483, 6.45], [0.002, 4.068, 11.744], [0.426, 2.668, 5.416], [2.94, 4.584, 13.093], [5.512, 3.273, 8.572], [0.095, 1.511, 8.404], [10.202, 8.233, 8.9], [8.498, 2.859, 13.703], [10.186, 6.495, 11.072], [0.144, 6.22, 13.644], [6.562, 4.777, 6.047], [1.057, 8.444, 15.316], [4.742, 0.845, 17.07], [9.23, 9.499, 9.226], [9.449, 0.382, 8.306], [4.343, 6.039, 6.371], [8.344, 2.953, 5.569], [7.817, 2.076, 12.446], [5.302, 2.837, 10.088], [1.859, 3.768, 13.996], [0.892, 5.282, 7.242], [4.426, 1.811, 6.33], [4.299, 2.592, 7.753], [5.72, 2.302, 5.481], [6.736, 2.044, 24.134], [-0.252, 3.046, 20.435], [1.483, 0.901, 24.553], [-0.394, 8.396, 20.452], [3.235, 2.051, 24.134], [4.994, 9.733, 20.878], [8.408, 0.559, 19.06], [1.48, 6.154, 24.561], [-0.267, 3.304, 22.555], [8.483, 8.594, 24.503], [8.426, 7.237, 20.689], [1.46, 1.824, 20.687], [3.202, 3.093, 20.418], [4.988, 0.901, 24.557], [2.946, 6.882, 19.198], [5.076, 7.204, 20.588], [4.926, 1.966, 20.618], [6.73, 3.141, 20.414], [8.499, 1.961, 20.574], [-0.27, 5.83, 22.747], [3.231, 7.304, 24.131], [1.418, 0.373, 19.17], [8.484, 9.962, 23.025], [5.0, 5.76, 19.154], [6.752, 8.43, 20.412], [4.975, 4.478, 20.894], [8.562, 5.8, 19.248], [8.833, 6.344, 17.302], [8.481, 6.152, 24.564], [-0.268, 2.047, 24.134], [4.984, 9.966, 23.028], [6.699, 9.786, 18.91], [4.983, 6.157, 24.561], [1.488, 9.426, 20.797], [6.85, 7.148, 18.784], [1.492, 4.426, 20.752], [6.736, 0.579, 22.736], [4.982, 3.343, 24.508], [8.484, 3.339, 24.517], [1.482, 9.968, 23.025], [1.48, 8.596, 24.497], [-0.268, 8.556, 22.544], [6.734, 7.302, 24.133], [-0.268, 0.583, 22.739], [8.483, 4.712, 23.042], [6.742, 3.302, 22.555], [4.979, 8.597, 24.503], [1.732, 10.534, 17.12], [3.234, 8.556, 22.545], [-0.409, 4.355, 18.828], [1.528, 5.376, 18.673], [0.163, 6.734, 19.563], [3.094, 1.706, 18.808], [5.006, 0.58, 19.127], [1.338, 6.473, 16.963], [6.738, 8.551, 22.547], [3.232, 5.829, 22.748], [3.33, 9.638, 18.935], [3.236, 0.582, 22.741], [4.983, 4.717, 23.039], [1.485, 3.342, 24.509], [-0.367, 9.648, 18.891], [8.543, 4.456, 20.916], [6.778, 4.617, 19.017], [-0.269, 7.304, 24.131], [8.908, 8.19, 15.657], [3.388, 8.373, 20.458], [8.482, 0.896, 24.555], [8.444, 9.763, 20.856], [6.735, 5.828, 22.747], [1.48, 4.715, 23.038], [3.235, 3.304, 22.552], [5.15, 5.071, 15.53], [1.485, 3.497, 17.215], [-0.218, 1.663, 18.775], [8.268, 0.731, 16.975], [3.409, 4.424, 18.866], [2.589, 8.543, 16.718], [3.888, 5.46, 14.056], [9.392, 4.723, 15.288], [6.828, 4.058, 15.19], [6.298, 9.248, 16.125], [3.01, 2.086, 16.647], [-0.391, 10.079, 15.447], [-0.229, 6.672, 15.591], [5.163, 6.292, 17.119], [5.753, 7.195, 12.686], [9.937, 3.039, 16.792], [6.457, 2.951, 12.263], [6.463, 0.762, 15.823], [4.286, 3.48, 16.24], [7.553, 0.47, 12.696], [7.154, 7.598, 16.744], [6.691, 1.802, 18.868]]}, "run_times": ["melt and quench of 2 cells with the learned potential PET-MAD, 64 runs (166 atoms): 2,964 to 5,564 s each on 4 vCPUs (AMD EPYC).", "r²SCAN relaxation, 128 runs (166 atoms): 110 to 725 s each on 16 vCPUs (AMD EPYC, Intel Xeon).", "HSE06 single point, 4 runs (166 atoms): 494 to 808 s each on 16 vCPUs (AMD EPYC, Intel Xeon)."]}